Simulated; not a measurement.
{"series": "A free film of tetragonal (P4₂/nmc) Hf0.5Zr0.5O2 with (112) faces, 8 layers of cations thick, at its crystal's own lattice, with n × (NH3 taken up) on each face of the cell", "what_changes": "the number n", "about": "These values are gathered from the members' own records, and the series may have further members that aren't given here. A pair of members is compared in the methods that have both. The methods disagree on it if two put it in opposite orders, each by more than any stated margin, and it's otherwise too close to tell if one is within that margin. Signs are counted likewise. A percentage is null where the mean size is within the margin. Agreement between methods doesn't show that they're right.", "quantities": [{"quantity": "the mean surface energy of its two faces, against free NH3 at 0 K, in J/m²", "methods_and_checks": ["Single points, in VASP unless another code is named, on r²SCAN+rVV10 structures that the learned potential PET-MAD searched, at 0 K with static nuclei. One-shot HSE06 is HSE06's energy and levels on r²SCAN+rVV10's orbitals, without self-consistency. r²SCAN+rVV10's adsorption energies of water, with no vibrations, against 10 heats measured on oxides' powders: 39% off on average (our mark is 25%), and 10 are too large in size; the changes between them are 59% off (mark 50%), and 26 of 33 go the right way. This missed our marks. r²SCAN+rVV10's adsorption energies of water and ammonia, with no vibrations, against 6 from thermal desorption off single faces of TiO2 and MgO: 24% off on average (our mark is 25%), and 5 are too large in size; the changes between them are 40% off (mark 50%), and 6 of 6 go the right way. This met our marks. r²SCAN+rVV10's surface energies with water, against 7 measured on powders: 62% off on average (our mark is 25%), and 0 are too large in size; the changes between them are 92% off (mark 50%), and 13 of 17 go the right way. This missed our marks. A search with twice the effort, from another seed, found a lower form, by over 0.02 J/m², in 3 of 34 films with an ending or moved ions that keep their phase. The largest gain was 0.09 J/m², or 8% of their mean surface energy. The records give the forms so found, but a film with no such start may have missed as much."], "members": [{"member": "n = 1", "note": "A film that we count as having left this phase is 0.13 J/m² lower in r²SCAN+rVV10. Any faces with which it leaves its phase are passed over, so its faces needn't be those that it has at other thicknesses.", "r²SCAN+rVV10": 1.213, "r²SCAN": 1.003, "PBEsol": 0.931, "LDA": 1.069, "one-shot HSE06": 0.881}, {"member": "n = 3", "note": "A film that we count as having left this phase is 0.33 J/m² lower in r²SCAN+rVV10. Any faces with which it leaves its phase are passed over, so its faces needn't be those that it has at other thicknesses. Some of its molecules are on no cation, and its levels depend on how those are turned, so they aren't compared.", "r²SCAN+rVV10": 0.49, "r²SCAN": 0.437, "PBEsol": 0.358, "LDA": 0.174, "one-shot HSE06": 0.47}], "agreement": {"margin": 0.02, "all methods": {"on_each_member's_sign": {"agree": 2, "disagree": 0}, "on_each_pair's_order": {"agree": 1, "disagree": 0}}, "r²SCAN against r²SCAN+rVV10": {"on_each_member's_sign": {"agree": 2, "disagree": 0}, "on_each_pair's_order": {"agree": 1, "disagree": 0}, "mean_difference": -0.132, "mean_absolute_difference_as_percent_of_the_mean_size": 15.4, "mean_absolute_difference_in_changes_between_members_as_percent_of_their_mean_size": 21.7}, "PBEsol against r²SCAN+rVV10": {"on_each_member's_sign": {"agree": 2, "disagree": 0}, "on_each_pair's_order": {"agree": 1, "disagree": 0}, "mean_difference": -0.207, "mean_absolute_difference_as_percent_of_the_mean_size": 24.3, "mean_absolute_difference_in_changes_between_members_as_percent_of_their_mean_size": 20.7}, "LDA against r²SCAN+rVV10": {"on_each_member's_sign": {"agree": 2, "disagree": 0}, "on_each_pair's_order": {"agree": 1, "disagree": 0}, "mean_difference": -0.23, "mean_absolute_difference_as_percent_of_the_mean_size": 27.0, "mean_absolute_difference_in_changes_between_members_as_percent_of_their_mean_size": 23.8}, "one-shot HSE06 against r²SCAN+rVV10": {"on_each_member's_sign": {"agree": 2, "disagree": 0}, "on_each_pair's_order": {"agree": 1, "disagree": 0}, "mean_difference": -0.176, "mean_absolute_difference_as_percent_of_the_mean_size": 20.7, "mean_absolute_difference_in_changes_between_members_as_percent_of_their_mean_size": 43.2}}}, {"quantity": "the film's energy over the compound's usual crystal, against free NH3 at 0 K, in meV per cation", "methods_and_checks": ["Single points, in VASP unless another code is named, on r²SCAN+rVV10 structures that the learned potential PET-MAD searched, at 0 K with static nuclei. One-shot HSE06 is HSE06's energy and levels on r²SCAN+rVV10's orbitals, without self-consistency. r²SCAN+rVV10's adsorption energies of water, with no vibrations, against 10 heats measured on oxides' powders: 39% off on average (our mark is 25%), and 10 are too large in size; the changes between them are 59% off (mark 50%), and 26 of 33 go the right way. This missed our marks. r²SCAN+rVV10's adsorption energies of water and ammonia, with no vibrations, against 6 from thermal desorption off single faces of TiO2 and MgO: 24% off on average (our mark is 25%), and 5 are too large in size; the changes between them are 40% off (mark 50%), and 6 of 6 go the right way. This met our marks. r²SCAN+rVV10's surface energies with water, against 7 measured on powders: 62% off on average (our mark is 25%), and 0 are too large in size; the changes between them are 92% off (mark 50%), and 13 of 17 go the right way. This missed our marks. A search with twice the effort, from another seed, found a lower form, by over 0.02 J/m², in 3 of 34 films with an ending or moved ions that keep their phase. The largest gain was 0.09 J/m², or 8% of their mean surface energy. The records give the forms so found, but a film with no such start may have missed as much."], "members": [{"member": "n = 1", "note": "A film that we count as having left this phase is 0.13 J/m² lower in r²SCAN+rVV10. Any faces with which it leaves its phase are passed over, so its faces needn't be those that it has at other thicknesses.", "r²SCAN+rVV10": 441.9, "r²SCAN": 401.0, "PBEsol": 373.1, "LDA": 390.4, "one-shot HSE06": 377.9}, {"member": "n = 3", "note": "A film that we count as having left this phase is 0.33 J/m² lower in r²SCAN+rVV10. Any faces with which it leaves its phase are passed over, so its faces needn't be those that it has at other thicknesses. Some of its molecules are on no cation, and its levels depend on how those are turned, so they aren't compared.", "r²SCAN+rVV10": 235.1, "r²SCAN": 239.2, "PBEsol": 208.9, "LDA": 134.4, "one-shot HSE06": 260.5}], "agreement": {"margin": 3.0, "all methods": {"on_each_member's_sign": {"agree": 2, "disagree": 0}, "on_each_pair's_order": {"agree": 1, "disagree": 0}}, "r²SCAN against r²SCAN+rVV10": {"on_each_member's_sign": {"agree": 2, "disagree": 0}, "on_each_pair's_order": {"agree": 1, "disagree": 0}, "mean_difference": -18.4, "mean_absolute_difference_as_percent_of_the_mean_size": 6.6, "mean_absolute_difference_in_changes_between_members_as_percent_of_their_mean_size": 21.8}, "PBEsol against r²SCAN+rVV10": {"on_each_member's_sign": {"agree": 2, "disagree": 0}, "on_each_pair's_order": {"agree": 1, "disagree": 0}, "mean_difference": -47.5, "mean_absolute_difference_as_percent_of_the_mean_size": 14.0, "mean_absolute_difference_in_changes_between_members_as_percent_of_their_mean_size": 20.6}, "LDA against r²SCAN+rVV10": {"on_each_member's_sign": {"agree": 2, "disagree": 0}, "on_each_pair's_order": {"agree": 1, "disagree": 0}, "mean_difference": -76.1, "mean_absolute_difference_as_percent_of_the_mean_size": 22.5, "mean_absolute_difference_in_changes_between_members_as_percent_of_their_mean_size": 23.8}, "one-shot HSE06 against r²SCAN+rVV10": {"on_each_member's_sign": {"agree": 2, "disagree": 0}, "on_each_pair's_order": {"agree": 1, "disagree": 0}, "mean_difference": -19.3, "mean_absolute_difference_as_percent_of_the_mean_size": 13.2, "mean_absolute_difference_in_changes_between_members_as_percent_of_their_mean_size": 43.2}}}, {"quantity": "the mean surface stress, in N/m", "methods_and_checks": ["Single points, in VASP unless another code is named, on r²SCAN+rVV10 structures that the learned potential PET-MAD searched, at 0 K with static nuclei. One-shot HSE06 is HSE06's energy and levels on r²SCAN+rVV10's orbitals, without self-consistency. It hasn't been checked against measurements. A search with twice the effort, from another seed, found a lower form, by over 0.02 J/m², in 3 of 34 films with an ending or moved ions that keep their phase. The largest gain was 0.09 J/m², or 8% of their mean surface energy. The records give the forms so found, but a film with no such start may have missed as much."], "members": [{"member": "n = 1", "note": "A film that we count as having left this phase is 0.13 J/m² lower in r²SCAN+rVV10. Any faces with which it leaves its phase are passed over, so its faces needn't be those that it has at other thicknesses.", "r²SCAN+rVV10": 0.42}, {"member": "n = 3", "note": "A film that we count as having left this phase is 0.33 J/m² lower in r²SCAN+rVV10. Any faces with which it leaves its phase are passed over, so its faces needn't be those that it has at other thicknesses. Some of its molecules are on no cation, and its levels depend on how those are turned, so they aren't compared.", "r²SCAN+rVV10": -0.63}]}]}